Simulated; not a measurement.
{"formula": "RbCl", "space_group": "Fm-3m", "property": "the electronic and static permittivities, Born charges and optical vibrations at Γ", "method": {"name": "the dielectric response, starting from the crystal as relaxed in RPBE", "program": "our DFT code", "run_in": "RPBE", "as_run": ["Our DFT code calculated the response to a field and the vibrations at Γ by perturbation theory in RPBE, for the relaxed crystal."], "by_quantity": ["birefringence: RPBE, of the electrons alone, at long wavelengths; in size", "refractive index: RPBE, of the electrons alone, at long wavelengths"], "in_general": "Perturbation theory gives the electronic permittivity and, except in most magnets, the Born charges. Where it can't take the ground state's functional, another stands in. Harmonic vibrations give the ions' part. Against measurements, r²SCAN's electronic permittivity was typically 5% off (HSE06's 2%), at worst 31% high or 66% low, and the top frequency 3%. Across 120 crystals, r²SCAN's static permittivity was typically 4% off below 20, and 21% above. Our DFT code gives the electrons' response and force constants. A repeat uses VASP. Our own scripts take slopes where runs give only forces or Berry phases, impose symmetry and sum rules, find the modes, and apply Gonze and Lee's formulas."}, "notes": ["Our DFT code calculated the response to a field and the vibrations at Γ by perturbation theory in RPBE, for the relaxed crystal."], "values": {"electronic_permittivity": 2.14, "static_permittivity": 6.8, "refractive_index": 1.464, "birefringence": 0, "lowest_optical_vibration_at_Γ_in_cm⁻¹": 84, "highest_vibration_at_Γ_without_the_longitudinal_shift_in_cm⁻¹": 84, "highest_vibration_at_Γ_with_the_longitudinal_shift_in_cm⁻¹": 149}, "structure": {"cell": {"a": 6.915}, "sites": [["Rb", "4a", 0, 0, 0], ["Cl", "4b", 0.5, 0.5, 0.5]], "relaxed_in": "RPBE", "starting_structure": "a measured one from the Crystallography Open Database"}, "notes_on_the_results": {"notes": ["Electronic permittivity ε∞, with the ions held: 2.14. Well below the gap and above the vibrations, the mean gives a refractive index of 1.464.", "Born charges in e, as means over directions: Rb +1.17, Cl −1.17.", "Static permittivity, with the ions free and the cell held: 6.81. The ions' part comes from the vibration at 84 cm⁻¹, whose kinetic energy is 71% Cl and 29% Rb.", "Optical vibrations at Γ, without the longitudinal shift, in cm⁻¹: 84* (×3). Those marked * are infrared-active. With the field that a long polar wave brings, the highest frequency in any direction is 149 cm⁻¹."]}, "run_times": {"this_calculation": ["Our DFT code, RPBE DFPT Γ-point phonons, permittivity and Born charges with their ground state (2 atoms, 5×5×5 k-mesh): 4 s on 4 vCPUs (Intel Xeon)."]}}